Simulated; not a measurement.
{"formula": "LiAg2GaF6", "space_group": "P2_1/c", "property": "effective masses", "method": {"name": "r²SCAN without spin–orbit coupling or phonons, as the bare bands' conductivity masses, averaged over each edge's carriers at 300 K", "program": "The DFT code and BoltzTraP2 26.3.1", "known_error": "We have no test on bands as narrow as its holes', whose masses depend strongly on the functional, and whose real carriers often hop as small polarons, while in our tests the electrons' masses of 12 semiconductors were 8% off HSE06's."}, "notes": ["A carrier's mass is the harmonic mean over directions.", "The distance to the next band is the least at one k-point, among the states within 0.1 eV of the edge.", "The remaining notes are on the crystal's structure and ground state.", "r²SCAN puts Cu's and Ag's filled d levels too high, so such a compound's gap is typically 1 to 2 eV too narrow, and can close."], "structure": {"cell": {"a": 5.506, "b": 5.489, "c": 9.464, "beta": 125.64}, "sites": [["Li", "2a", 0, 0, 0], ["Ag", "4e", 0.2467, 0.0102, 0.7495], ["Ga", "2d", 0.5, 0, 0.5], ["F", "4e", 0.2133, 0.2292, 0.467], ["F", "4e", 0.2398, 0.7442, 0.4665], ["F", "4e", 0.3221, 0.0044, 0.258]], "relaxed_in": "r²SCAN", "starting_structure": "a calculated one from the Alexandria database"}, "values": {"electron_mass_mₑ": 0.49, "electron_masses_by_direction_mₑ": {"along a": 0.48, "along b": 0.5, "normal to the ab plane": 0.5}, "electron_density_of_states_mass_mₑ": 0.49, "effective_density_of_conduction_states_at_300_K_per_cm3": 8.6e+18, "conduction_bottom_at": "Γ", "distance_to_the_next_conduction_band_eV": 2.83, "hole_mass_mₑ": 8.4, "hole_masses_by_direction_mₑ": {"at 17° from a": 6.0, "at 17° from the normal to the ab plane": 8.7, "along b": 13}, "hole_density_of_states_mass_mₑ": 21, "effective_density_of_valence_states_at_300_K_per_cm3": 2.5e+21, "valence_top_at": "Γ", "distance_to_the_next_valence_band_eV": 0.0}, "ground_state": {"method": "r²SCAN", "program": "dft", "energy_above_hull_meV_per_atom": 0, "magnetic_order": "none"}, "run_times": {"this_property": ["r²SCAN single point with band energies, 6 runs (20 atoms, 36 k-points): from 4 s (bands at 42 k-points) to 24 s (bands at 320 k-points) on 16 vCPUs, summing to 90 s.", "BoltzTraP2, band interpolation and Boltzmann transport (20 atoms, 19 bands, 636 irreducible k-points): 39 s on 4 vCPUs (Intel Xeon).", "Together these used 27 vCPU-minutes."]}}